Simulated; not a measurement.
{"step": "CH3CO* → CH3C* + O*", "face": "Rh(211)", "about": "Part of a network of reactions for the thermal atomic layer deposition of Rh on itself. The slab was cut from the crystal at rev-vdW-DF2's lattice (a = 3.811 Å), and is 8.4 Å thick, with its lowest 50% of atoms held. It has (111) terraces three atoms wide, between (100) steps. In rev-vdW-DF2's tests of this slab with Cl, CO and an adatom, a finer k-mesh than the energies' moved an energy of adsorption by up to 0.02 eV (1.3%), a wider cell (where the site was the same) by 0.006 eV (0.4%), and more held layers by 0.03 eV (1.7%), where the percentages are of those energies' mean size. The clean slab has no moment in rev-vdW-DF2, but r²SCAN+rVV10 has a magnetic state that is 2 meV an atom lower, which isn't used.", "method": "Plane-wave PAW DFT in our DFT code. rev-vdW-DF2 made the structures and vibrations, from starts that learned potentials proposed, and r²SCAN+rVV10, optB88-vdW and RPBE are single points on those structures. optB88-vdW is close kin to rev-vdW-DF2, so their agreement shows little, and RPBE has no dispersion, so it binds large fragments too weakly. A star marks what is adsorbed. Each fragment is alone in its cell on a clean face, where a film that grows is crowded and rough. Energies are electronic, with no zero-point energy unless they say so. The slab is Rh72, with its lowest 36 atoms held, in a cell of 1.07 nm² by 25 Å, with a dipole correction. Its k-mesh is 2×2 shifted for structures and 3×3 for energies, which are extrapolated from a Gaussian smearing of 0.2 eV. Each energy had a search for lower electronic states. rev-vdW-DF2's also tested for a magnet, and the other methods have spin only where it found one. Wavenumbers are with the slab held still, so by the reduced mass the stretch of a bond to one of its atoms is too low, by up to about half where that atom is much the lighter. Reactants and products are each at their lowest found, and apart, from runs that aren't among those timed here. Atoms count as bonded within 1.22 times the sum of their covalent radii plus 0.1 Å, and hollows of different stacking aren't told apart.", "search": "The learned potential PET-MAD began 18 scans and 40 guesses with the bonds half made, and refined the lowest, which it also tried at 24 other places. Another learned potential climbed from 32 copies of the lowest tops. DFT tried 2 of the lowest paths, and a lower one may exist. Moves between sites and conformers are taken to be faster than the step. One calculator jumped between all these structures, which is the likely cause of any warning on its trajectory's energy.", "known_errors": ["Against 15 barriers of small molecules on Ru, Rh, Ir and NiAl, derived from measurements (three are those of functionals that match molecular beams, one of them RPBE), the mean absolute error was 0.41 eV (46% of the mean size) in rev-vdW-DF2, 0.50 (55%) in r²SCAN+rVV10, 0.35 (39%) in optB88-vdW and 0.16 (18%) in RPBE. On average rev-vdW-DF2 put the 7 from the gas 0.56 eV (77%) too low, the 5 splittings on the surface 0.29 eV (31%) too low and the 3 recombinations 0.28 eV (22%) too high. In rev-vdW-DF2, 29 differences between them of over 0.2 eV (0.87 on average) were 58% off, and 86% had the right sign. So rev-vdW-DF2 missed our pass mark (0.2 eV and 25%, with differences under 50% off and 85% right in sign). RPBE met it. Trends between faces are barely tested. No measured case had a halogen, a precursor or a large ligand, or was on Mo or a silicide.", "A random 162 steps were searched again on PET-MAD alone, about three times as hard and from another seed. In rev-vdW-DF2 its top was over 0.1 eV lower (about 14% of a typical barrier) in 24, and that much higher in 11. Only 10 of the lower ones were converged saddles that lead to the products, and those were at most 0.5 eV lower.", "As a test of the program alone, VASP made r²SCAN+rVV10 single points on the same structures for 1099 steps of smaller fragments without spin. Its barriers differed from our DFT code's by a mean 0.004 eV (0.6% of their mean size), and by at most 0.03."], "outcome": "The top is a saddle that was converged on DFT's forces, with a negative curvature along its mode. DFT relaxations from its two sides gave the structures before and after it. Those could stop at 0.05 eV/Å, so either may be a shelf and no true minimum.", "top_above_the_reactants_eV": {"rev-vdW-DF2": 0.89, "r²SCAN+rVV10": 0.79, "optB88-vdW": 1.01, "RPBE": 1.47, "range": "0.68 eV, 65% of their mean size (0.22 eV without RPBE)"}, "reaction_energy_eV": {"rev-vdW-DF2": -0.2, "r²SCAN+rVV10": -0.24, "optB88-vdW": -0.14, "RPBE": -0.05, "range": "0.19 eV, 121% of their mean size (0.10 eV without RPBE)", "signs": "agree"}, "rates": {"about": "By transition-state theory, at kT/h over the highest in free energy of the top and the two sides, with no tunnelling, diffusion or count of equivalent paths. Where two fragments meet, a constant is per site, and is to be multiplied by both coverages. The adsorbate's atoms vibrate harmonically on a rigid slab, with imaginary modes and those under 50 cm⁻¹ raised to that, which understates the entropy of what is loosely bound.", "°C": [200, 300, 400], "forward": {"rev-vdW-DF2_zero_point_change_to_the_top_eV": -0.07, "rev-vdW-DF2_prefactor_over_the_top_at_300_°C_per_s": "2.3e+11", "log10_rate_constant_per_s": {"rev-vdW-DF2": [2.6, 4.1, 5.2], "r²SCAN+rVV10": [3.7, 5.0, 6.0], "optB88-vdW": [1.3, 3.1, 4.3], "RPBE": [-3.5, -0.9, 0.9], "range": [7.2, 5.9, 5.1], "range_without_RPBE": [2.4, 1.9, 1.7]}}, "backward": {"rev-vdW-DF2_zero_point_change_to_the_top_eV": -0.03, "rev-vdW-DF2_prefactor_over_the_top_at_300_°C_per_s": "1.2e+12", "log10_rate_constant_per_s": {"rev-vdW-DF2": [0.7, 2.7, 4.1], "r²SCAN+rVV10": [1.4, 3.3, 4.6], "optB88-vdW": [0.0, 2.1, 3.6], "RPBE": [-3.8, -1.1, 0.9], "range": [5.2, 4.4, 3.7], "range_without_RPBE": [1.4, 1.2, 1.0]}}}, "in_rev-vdW-DF2": {"apart": {"CH3CO*": "C to 1 Rh; O to 1 Rh", "CH3C*": "C to 3 Rh", "O*": "O to 2 Rh"}, "along_the_path": {"before": {"eV_against_the_top_on_the_structures_mesh": -0.56, "parting_C5–O6_Å": 1.38, "bonded": "H to 1 Rh; C to 2 Rh; O to 2 Rh"}, "top": {"eV_against_the_top_on_the_structures_mesh": 0.0, "parting_C5–O6_Å": 1.89, "bonded": "C to 1 Rh; C to 3 Rh; O to 2 Rh"}, "after": {"eV_against_the_top_on_the_structures_mesh": -0.76, "parting_C5–O6_Å": 3.14, "bonded": "C to 3 Rh; O to 2 Rh"}}, "at_the_top": {"bonds_to_the_slab_Å": {"C1–Rh(s)": [2.54], "C5–Rh(s)": [2.0, 2.0, 2.22], "O6–Rh(s)": [1.94, 1.94]}, "own_bonds_Å": {"C1–H2": 1.14, "C1–H3": 1.1, "C1–H4": 1.1, "C1–C5": 1.5}, "bader_charge_e": -0.76, "bader_charges_e": {"C1": 0.02, "H2": 0.01, "H3": 0.06, "H4": 0.06, "C5": -0.16, "O6": -0.74}, "work_function_eV": {"clean": 5.15, "with_it": 4.92}, "d_band_centre_of_the_bonded_atoms_when_clean_eV": -1.76, "largest_move_of_a_slab_atom_Å": 0.15, "wavenumbers_cm-1": "462i 159 209 261 292 380 426 461 527 938 948 1070 1300 1346 1412 2511 2949 3018", "structure_Å": "C1 0.00 0.00 1.54; H2 0.72 0.88 1.41; H3 -0.85 0.40 2.11; H4 0.56 -0.75 2.11; C5 -0.46 -0.56 0.23; O6 -1.53 -1.87 1.08; Rh(s) 0.84 1.03 -0.63; Rh(s) 0.45 -1.59 -1.23; Rh(s) -1.64 0.12 -1.23; Rh(s) -3.17 -1.58 0.07; Rh(s) -0.92 -3.42 0.07"}}, "run_times": ["a search for a fragment's poses with the learned potential PET-MAD (78 atoms): 461 s on 16 vCPUs (AMD EPYC).", "a search for a step's saddles with the learned potential PET-MAD (78 atoms): 413 s on 16 vCPUs (Intel Xeon).", "rev-vdW-DF2 search for a saddle and its ends in our DFT code, with the learned potential PET-MAD choosing the steps (78 atoms): 622 s on 16 vCPUs (AMD EPYC).", "rev-vdW-DF2 relaxation of a slab in our DFT code (72 atoms): 34 s on 16 vCPUs (AMD EPYC).", "rev-vdW-DF2 single point on a slab in our DFT code, with a search for lower electronic states, 3 runs (72 to 78 atoms): 25 to 363 s each on 16 vCPUs (AMD EPYC).", "r²SCAN+rVV10 single point on a slab in our DFT code, with a search for lower electronic states, 2 runs (72 to 78 atoms): 122 to 353 s each on 16 vCPUs (AMD EPYC, Intel Xeon).", "optB88-vdW single point on a slab in our DFT code, with a search for lower electronic states, 2 runs (72 to 78 atoms): 38 to 379 s each on 16 vCPUs (AMD EPYC, Intel Xeon).", "RPBE single point on a slab in our DFT code, with a search for lower electronic states, 2 runs (72 to 78 atoms): 29 to 44 s each on 16 vCPUs (AMD EPYC).", "searches for saddles and their ends with a learned potential, and not DFT (78 atoms): 24 s on one shared H100.", "rev-vdW-DF2 force constants of an adsorbate by finite differences in our DFT code (78 atoms): 910 s on 16 vCPUs (AMD EPYC)."]}